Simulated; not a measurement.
{"formula": "SbO2", "space_group": "Pna2_1", "property": "large polarons", "method": {"name": "r²SCAN, by Fröhlich's model and Feynman's solution of it, from the band masses, the Born charges and the vibrations at Γ", "program": "dft", "known_error": "In our tests on six simple semiconductors and halides, the electrons' coupling lay within 20% of the value that follows from measurements in five (listed by Devreese, arXiv:cond-mat/0004497) and was half of it in CuCl (whose measured phonon we took from memory), and holes, edges of d or f bands and compounds of Pb, Bi or Po weren't tested."}, "notes": ["Spin–orbit coupling is left out. Where an edge is made of the levels of Sb, other than s levels, it can change that carrier's mass severalfold, and the other values change with the mass.", "Masses are in electron masses, at the polar phonons' energy from each band edge, and α is the Fröhlich coupling. The model leaves out short-range forces, which can trap a carrier whatever its α.", "Here k is in the reciprocal vectors of the cell that is given.", "The remaining notes are on the crystal's structure and ground state.", "The gap in r²SCAN is typically 20 to 30% too narrow, by our tests."], "structure": {"cell": {"a": 5.458, "b": 4.839, "c": 11.852}, "sites": [["Sb", "4a", 0.0228, 0.0378, 0], ["Sb", "4a", 0.1303, 0.5011, 0.2485], ["O", "4a", 0.0772, 0.8011, 0.8051], ["O", "4a", 0.1502, 0.6658, 0.4064], ["O", "4a", 0.1537, 0.2976, 0.6925], ["O", "4a", 0.1811, 0.34, 0.0942]], "relaxed_in": "r²SCAN", "starting_structure": "a measured one from the Crystallography Open Database"}, "values": {"electron_frohlich_coupling": 2.36, "electron_polaron_binding_meV": 152, "electron_polaron_mass_m_e": 1.5, "hole_frohlich_coupling": 3.97, "hole_polaron_binding_meV": 262, "hole_polaron_mass_m_e": 8.8, "mean_longitudinal_polar_phonon_meV": 62}, "ground_state": {"method": "r²SCAN", "program": "dft", "energy_above_hull_meV_per_atom": 0, "magnetic_order": "none"}, "notes_on_the_results": {"notes": ["ε∞ is 4.80 and ε₀ is 18.3, and 1/ε∞ − 1/ε₀, as a mean over directions, is 0.152. The longitudinal polar modes that screen most lie between 31 and 97 meV. One mean stands for them only roughly.", "Electrons, at a point near k = (0, 0, 0.34): the conductivity mass is 0.83, and α uses ⟨√m⟩² = 1.0. Summed over the polar modes, α is 2.36, and with a mean phonon of 62 meV the length √(ħ/2mω) is 7.7 Å. The polaron is bound by 152 meV, and its mass is 1.5. With the band's anisotropy, the coupling adds to the polaron's mass, to first order, as α = 3.02 would in a round band. By direction and band, the masses run from about 0.52 to 9.8 or more, so one mass stands for them only roughly.", "Holes, at Γ: the conductivity mass is 3.2, and α uses ⟨√m⟩² = 2.9. Summed over the polar modes, α is 3.97, and with a mean phonon of 62 meV the length √(ħ/2mω) is 4.6 Å. The polaron is bound by 262 meV, and its mass is 8.8. With the band's anisotropy, the coupling adds to the polaron's mass, to first order, as α = 4.40 would in a round band. By direction and band, the masses run from about 1.6 to 5.0 or more, so one mass stands for them only roughly. So heavy a carrier, with so short a length, may really be a small polaron, which this model doesn't describe.", "Each band within 0.12 eV of an edge is calculated out to 0.4 Å⁻¹ from it, and interpolated smoothly between the calculated directions. The conductivity mass is from the carriers' mean squared speed in those bands, by Boltzmann's weights. Their kT is set to two fifths of the phonons' energy, so that a parabolic band's current would be carried at that energy.", "For the coupling and the range of masses, a band is taken as a parabola in each direction, which understates α and the polaron's mass where it flattens further out. Where it doesn't reach the phonons' energy, the parabola is fitted where it comes nearest to that, and is rough. In the coupling, a split-off band counts by its Boltzmann factor at 300 K, or is left out if it's over 0.04 eV away and flat in some direction. A polaron's mass is the conductivity mass times the factor that Feynman's whole solution gives for the ellipsoid that best fits its band."]}, "run_times": {"this_property": ["r²SCAN DFPT Γ-point phonons, permittivity and Born charges with their ground state (24 atoms, 48 k-points, further k-points of its own for the field's response): 94 s on 16 vCPUs (AMD EPYC).", "r²SCAN single point with band energies, 2 runs (24 atoms, 32 k-points): 16 s (bands at 56 k-points) and 28 s (bands at 106 k-points) on 16 vCPUs (AMD EPYC).", "r²SCAN single point with band energies (24 atoms, 32 k-points, bands at 1 k-point): 17 s on 4 vCPUs (AMD EPYC).", "Together these used 38 vCPU-minutes."]}}